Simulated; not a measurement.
{"formula": "RaSrMgWO6", "space_group": "F-43m", "property": "relaxed structure and formation energy", "method": {"name": "r²SCAN", "program": "dft", "known_error": "On oxides and halides in our tests, it missed measured formation enthalpies by 0.07 eV per atom and volumes by 1% on average."}, "notes": ["A learned potential took the relaxation's first steps, and DFT finished it. No distortion of lower symmetry was looked for, except any that an order of spins or orbitals brings, so the crystal may be unstable against one.", "The values with spin–orbit coupling rest on a further run, with no atom moved. All the others leave it out.", "The hull is built from a list of measured and predicted phases of these elements, in the same method. Most of those were relaxed by a learned potential and then loosely by DFT, which in a few left the potential's cell as it was.", "In our tests the cohesive energies of 22 transition metals missed by 0.4 eV per atom on average, and a compound carries its elements' errors in proportion.", "Our list of phases has no other structure of this formula, so none was compared.", "Nearly all the compounds of Ra from which the hull is built are copies of like elements' compounds, so a missing competing phase is likelier than usual.", "Radium has no stable isotope, so this crystal is radioactive.", "In a wide-gap oxide of Ti, V, Nb, Ta, Mo or W, the gap in r²SCAN is typically 0 to 15% below the measured edge of absorption, by our tests."], "values": {"formation_energy_eV_per_atom": -2.94, "energy_above_hull_meV_per_atom": 23, "cohesive_energy_eV_per_atom": 5.94, "band_gap_eV": 3.33, "gap_is_direct": false, "least_direct_gap_eV": 3.38, "density_g_per_cm3": 7.75, "volume_Å3_per_atom": 13.23, "magnetic_order": "none", "formation_energy_with_spin_orbit_eV_per_atom": -2.935, "band_gap_with_spin_orbit_eV": 3.31, "least_direct_gap_with_spin_orbit_eV": 3.36, "dimensions_of_bonding": 3, "is_polar": false, "nearest_neighbours_Å": {"W–O": 1.93, "Mg–O": 2.11, "Ra–O": 2.86, "Sr–O": 2.86}, "neighbours": {"Ra": "12 O at 2.86 Å [RaO₁₂ cuboctahedron]", "Sr": "12 O at 2.86 Å [SrO₁₂ cuboctahedron]", "Mg": "6 O at 2.11 Å [MgO₆ octahedron]", "W": "6 O at 1.93 Å [WO₆ octahedron]", "O": "1 W at 1.93 Å, 1 Mg at 2.11 Å, 2 Sr at 2.86 Å and 2 Ra at 2.86 Å"}, "shortest_distances_of_other_pairs_Å": {"Ra–Mg": 3.5, "Ra–W": 3.5, "Sr–Mg": 3.5, "Sr–W": 3.5}, "lowest_mixture_of_other_formulas": [{"formula": "Ra2MgWO6", "space_group": "Fm-3m", "share_of_atoms": 0.5, "formation_energy_eV_per_atom": -2.907, "structure_is_by_analogy": true}, {"formula": "Sr2MgWO6", "space_group": "I4/m", "share_of_atoms": 0.5, "formation_energy_eV_per_atom": -3.019, "structure_is_from": "the Materials Project"}], "energy_above_that_mixture_meV_per_atom": 23}, "structure": {"cell": {"a": 8.089}, "sites": [["Ra", "4a", 0, 0, 0], ["Sr", "4b", 0.5, 0.5, 0.5], ["Mg", "4c", 0.25, 0.25, 0.25], ["W", "4d", 0.75, 0.75, 0.75], ["O", "24g", 0.5115, 0.25, 0.25]], "relaxed_in": "r²SCAN", "before_relaxation": {"source": "a guess, made by putting other elements into another crystal's structure, with its cell estimated from like compounds, by learned potentials and a fit to DFT's volumes", "space_group": "F-43m", "cell": {"a": 8.086}, "sites": [["Ra", "4a", 0, 0, 0], ["Sr", "4b", 0.5, 0.5, 0.5], ["Mg", "4c", 0.25, 0.25, 0.25], ["W", "4d", 0.75, 0.75, 0.75], ["O", "24g", 0.5108, 0.25, 0.25]]}}, "notes_on_the_results": {"notes": ["Through its 12 O, Ra shares faces with 6 Sr, 4 Mg and 4 W, and corners with 12 Ra. Through its 12 O, Sr shares faces with 6 Ra, 4 Mg and 4 W, and corners with 12 Sr. Through its 6 O, Mg shares faces with 4 Ra and 4 Sr, and corners with 6 W. Through its 6 O, W shares faces with 4 Ra and 4 Sr, and corners with 6 Mg.", "The formation energy is relative to bcc Ra, fcc Sr (ferromagnetic in r²SCAN, unlike the real metal; the moments lower that metal by about 8 meV per Sr atom), hcp Mg, bcc W and O₂ molecules.", "The relaxed crystal is itself among the listed phases, one built by analogy with a form of BaSrMgWO₆.", "No moments survive from a start with parallel spins.", "The band gap is indirect, from Γ to X. The least direct gap lies at X."]}, "run_times": {"relaxation_and_ground_state": ["The learned potential PET-MAD, first guess at the structure, which DFT may not use (10 atoms): 11 s on 4 vCPUs (Intel Xeon).", "r²SCAN single point, 3 runs (10 atoms): from 8 s (4×4×4 k-mesh) to 19 s (4×4×4 k-mesh, spin-polarised) on 4 vCPUs (Intel Xeon), summing to 40 s.", "r²SCAN relaxation (10 atoms, 4×4×4 k-mesh, 5 steps): 21 s on 4 vCPUs (Intel Xeon).", "r²SCAN single point with band energies, 3 runs (10 atoms, 4×4×4 k-mesh): from 10 s (bands at 6 k-points) to 17 s (bands at 33 k-points) on 4 vCPUs (Intel Xeon), summing to 38 s.", "r²SCAN+SOC single point with band energies (10 atoms, 4×4×4 k-mesh, bands at 8 k-points): 44 s on 4 vCPUs (Intel Xeon).", "Together these used 10 vCPU-minutes."]}}